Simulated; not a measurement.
{"formula": "Ce6N5", "space_group": "C2/m", "property": "band gap", "method": {"name": "HSE06, without phonons or spin–orbit coupling", "program": "dft", "known_error": "In our tests HSE06 left no gap in two magnets that are measured to have one of about 1 eV or more."}, "notes": ["The calculation keeps the crystal's symmetry, so it could miss a gap that needs orbitals or charges to order, or atoms to pair.", "The remaining notes are on the crystal's structure and ground state.", "r²SCAN leaves the 4f electron of trivalent Ce at the Fermi level, which can make an insulator a metal. A partly filled 4f shell has several states in r²SCAN, and a calculation can end in one that is up to 0.1 eV per atom above the lowest.", "r²SCAN can give a metal moments that are too large, or that the real one lacks, and can choose the wrong order."], "caution": "Some of these results are doubtful; see the notes after them.", "structure": {"cell": {"a": 6.242, "b": 10.801, "c": 6.243, "beta": 109.75}, "sites": [["Ce", "4i", 0.2415, 0, 0.7585], ["Ce", "8j", 0.2457, 0.1712, 0.2477], ["N", "2a", 0, 0, 0], ["N", "4g", 0, 0.3261, 0], ["N", "4h", 0, 0.1655, 0.5]], "relaxed_in": "r²SCAN", "starting_structure": "a calculated one from the Alexandria database"}, "values": {"band_gap_eV": 0.0, "sizes_of_the_largest_moments_within_atomic_spheres_μB": {"Ce": 0.93}}, "ground_state": {"method": "r²SCAN", "program": "dft", "energy_above_hull_meV_per_atom": 38, "band_gap_eV": 0.0, "magnetic_order": "antiferromagnetic"}, "notes_on_the_results": {"notes": ["The moments change markedly in HSE06: one on Ce is 0.93 μB and has turned over, against 0.72 μB in r²SCAN.", "HSE06's run for the gap ends with other moments than the ground state's: the net moment per formula unit goes from 0.00 to 1.21 μB."]}, "run_times": {"this_property": ["HSE06 single point with band energies, 2 runs (22 atoms, 45 k-points, bands at 12 k-points, spin-polarised): 28 to 42 min each on 32 vCPUs (Intel Xeon).", "PBEsol+U single point, 2 runs (22 atoms, 9 k-points, spin-polarised): 62 s to 1.9 min each on 4 vCPUs (Intel Xeon).", "PBEsol+U single point (22 atoms, 9 k-points, spin-polarised): 45 s on 16 vCPUs (AMD EPYC).", "PBEsol+U search for the lowest filling of the orbitals (22 atoms, 9 k-points, spin-polarised, light settings): 87 s on 4 vCPUs (Intel Xeon).", "Together these used 38 vCPU-hours."]}}